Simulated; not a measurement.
{"formula": "Tl2ReBr2Cl4", "space_group": "I4/mmm", "property": "band gap", "method": {"name": "HSE06, without phonons or spin–orbit coupling", "program": "dft", "known_error": "In our one test on a magnet of a 4d or 5d metal HSE06's gap was about 2 eV wider than the measured one, and in 44 magnetic insulators of 3d metals it missed by 0.7 eV on average."}, "notes": ["Whether the gap is direct is judged in the zone of the magnetic cell, which is twice as large as the crystal's primitive cell and folds its bands.", "Excitations within a partly filled d shell can absorb light far below this gap.", "Spin–orbit coupling, which is left out, may change this gap.", "The remaining notes are on the crystal's structure and ground state.", "The magnetic orders were compared without spin–orbit coupling, which is strong on Re, and can change which is lowest.", "r²SCAN+rVV10 can choose the wrong magnetic order, or give one to a crystal that really has none."], "structure": {"cell": {"a": 6.962, "c": 10.051}, "sites": [["Tl", "4d", 0, 0.5, 0.25], ["Re", "2a", 0, 0, 0], ["Br", "4e", 0, 0, 0.2498], ["Cl", "8h", 0.2391, 0.2391, 0]], "relaxed_in": "r²SCAN+rVV10", "starting_structure": "a calculated one from the Alexandria database"}, "values": {"band_gap_eV": 2.68, "gap_type": "indirect", "least_direct_gap_eV": 2.9, "band_gap_with_spin_orbit_eV": null}, "ground_state": {"method": "r²SCAN+rVV10", "program": "dft", "energy_above_hull_meV_per_atom": 1, "band_gap_eV": 1.64, "band_gap_with_spin_orbit_eV": 1.51, "magnetic_order": "antiferromagnetic"}, "notes_on_the_results": {"notes": ["HSE06 with spin–orbit coupling isn't set up here for magnets. The change that the coupling makes in r²SCAN+rVV10 would leave a gap of 2.55 eV, but what it does to this partly filled shell there needn't hold in HSE06.", "The remaining notes are on the crystal's structure and ground state.", "The crystal's relaxation began in space group C2/m with 9 atoms in the primitive cell, and ended within 0.03 Å of the higher symmetry of space group I4/mmm."]}, "run_times": {"this_property": ["HSE06 single point with band energies (18 atoms, 18 k-points, bands at 7 k-points, spin-polarised): 84 s on 16 vCPUs (Intel Xeon)."]}}